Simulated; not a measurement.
{"formula": "Na6PdCl8", "space_group": "Fm-3m", "property": "relaxed structure and formation energy", "method": {"name": "r²SCAN", "program": "dft", "known_error": "On oxides and halides in our tests, it missed measured formation enthalpies by 0.07 eV per atom and volumes by 1% on average. Its competing phases and elements may have used any of our builds. Put on one zero, their energies agreed within 0.13 meV per atom in nine of ten, but about one magnetic run in fifty ended in another state."}, "notes": ["A learned potential took the relaxation's first steps, and DFT finished it. No distortion of lower symmetry was looked for, except any that an order of spins or orbitals brings, so the crystal may be unstable against one.", "The hull is built from a list of measured and predicted phases of these elements, in the same method. Most of those were relaxed by a learned potential and then loosely by DFT, which in a few left the potential's cell as it was.", "In our tests the cohesive energies of 22 transition metals missed by 0.4 eV per atom on average, and a compound carries its elements' errors in proportion.", "A label such as Cl1 counts that element's sites, in the structure's order.", "The formation energy is relative to bcc Na, fcc Pd (ferromagnetic in r²SCAN, unlike the real metal; the moments lower that metal by about 10 meV per Pd atom) and Cl₂ molecules.", "Our list of phases has no other structure of this formula, so none was compared.", "Its gap is called direct or indirect in the zone of the magnetic cell, which is twice as large as the crystal's primitive cell and folds its bands.", "r²SCAN can choose the wrong magnetic order, or give one to a crystal that really has none."], "caution": "Some of these results are doubtful; see the notes after them.", "values": {"formation_energy_eV_per_atom": -1.798, "energy_above_hull_meV_per_atom": 15, "cohesive_energy_eV_per_atom": 3.19, "band_gap_eV": 1.4, "gap_is_direct": false, "least_direct_gap_eV": 1.49, "density_g_per_cm3": 2.53, "volume_Å3_per_atom": 23.09, "magnetic_order": "antiferromagnetic", "kind_of_order_is_decided_in_this_method": true, "net_moment_μB_per_formula_unit": 0.0, "dimensions_of_bonding": 3, "is_polar": false, "nearest_neighbours_Å": {"Pd–Cl": 2.56, "Na–Cl": 2.79}, "neighbours": {"Na": "6 Cl (2 at 2.79 and 4 at 2.80 Å) [NaCl₆ octahedron, angles 81 to 99°]", "Pd": "6 Cl at 2.56 Å [PdCl₆ octahedron]", "Cl1": "6 Na at 2.79 Å", "Cl2": "1 Pd at 2.56 Å and 4 Na at 2.80 Å"}, "shortest_distances_of_other_pairs_Å": {"Na–Na": 3.94, "Na–Pd": 3.94}, "lowest_mixture_of_other_formulas": [{"formula": "NaCl", "space_group": "Fm-3m", "share_of_atoms": 0.533, "formation_energy_eV_per_atom": -2.098, "structure_is_from": "the Materials Project"}, {"formula": "Na2PdCl4", "space_group": "P4/ncc", "share_of_atoms": 0.467, "formation_energy_eV_per_atom": -1.488, "structure_is_from": "the Materials Project"}], "energy_above_that_mixture_meV_per_atom": 15}, "structure": {"cell": {"a": 11.149}, "sites": [["Na", "24d", 0, 0.25, 0.25], ["Pd", "4a", 0, 0, 0], ["Cl", "8c", 0.25, 0.25, 0.25], ["Cl", "24e", 0.2296, 0, 0]], "relaxed_in": "r²SCAN", "before_relaxation": {"source": "a calculated one from the Alexandria database", "space_group": "Fm-3m", "cell": {"a": 11.303}, "sites": [["Na", "24d", 0, 0.25, 0.25], ["Pd", "4a", 0, 0, 0], ["Cl", "8c", 0.25, 0.25, 0.25], ["Cl", "24e", 0.228, 0, 0]]}}, "notes_on_the_results": {"notes": ["Through its 6 Cl, Na shares edges with 8 Na and 2 Pd, and corners with 6 Na (Na–Cl–Na 171 to 180°). Through its 6 Cl, Pd shares edges with 12 Na.", "Without a U, the gap in r²SCAN of a compound with moments on an open d shell can be several times too narrow."]}, "run_times": {"relaxation_and_ground_state": ["The learned potential PET-MAD, first guess at the structure, which DFT may not use (15 atoms): 10 s on 4 vCPUs (AMD EPYC).", "r²SCAN single point, 8 runs: from 8 s (15 atoms, 3×3×3 k-mesh, light settings) to 37 s (30 atoms, 16 k-points, spin-polarised, light settings) on 4 vCPUs (Intel Xeon), summing to 2.8 min.", "r²SCAN single point (30 atoms, 64 k-points, spin-polarised): 13 s on 16 vCPUs (AMD EPYC).", "r²SCAN relaxation (15 atoms, 3×3×3 k-mesh, spin-polarised, 5 steps): 20 s on 4 vCPUs (Intel Xeon).", "r²SCAN single point with band energies, 2 runs (30 atoms, 64 k-points, spin-polarised): 22 s (bands at 13 k-points) and 53 s (bands at 26 k-points) on 16 vCPUs (Intel Xeon).", "Together these used 37 vCPU-minutes."]}}